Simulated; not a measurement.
{"formula": "PbCoPuO6", "space_group": "P-31c", "property": "refractive index and optical absorption", "method": {"name": "r²SCAN+U by independent particles, moved to HSE06's gap, without excitons, local fields, phonons or spin–orbit coupling", "program": "dft", "known_error": "We have no test on magnets, and in our tests on 54 other crystals with direct gaps over 1.2 eV, it missed the refractive index measured below the gap by 3% on average."}, "notes": ["Spin–orbit coupling, which is left out, splits a partly filled f shell, and may change the gap and this spectrum markedly.", "The onsets share the error of HSE06's gap. We have no test on such magnets, and in our tests on four magnetic dioxides of actinides HSE06 missed the measured gap by 0.3 eV on average.", "The remaining notes are on the crystal's structure and ground state.", "A partly filled 5f shell has several states in r²SCAN, and a calculation can end in one that is up to 0.1 eV per atom above the lowest, with another gap and another ranking of the magnetic orders.", "r²SCAN puts the filled 5f levels of plutonium too high and the empty ones too low, so the real gap may be much wider than r²SCAN's, as it was by 1.5 to 2 eV in our tests of three dioxides.", "With spin–orbit coupling a gap in r²SCAN+U is usually too narrow, so it needn't be nearer the real one than the gap without.", "r²SCAN+U can choose the wrong magnetic order, or give one to a crystal that really has none."], "caution": "Some of these results are doubtful; see the notes after them.", "structure": {"cell": {"a": 5.129, "c": 10.995}, "sites": [["Pb", "2b", 0, 0, 0], ["Co", "2c", "1/3", "2/3", 0.25], ["Pu", "2d", "2/3", "1/3", 0.25], ["O", "12i", 0.0134, 0.3728, 0.151]], "relaxed_in": "r²SCAN+U (U = 2.3 eV on Co)", "starting_structure": "a calculated one from the Alexandria database"}, "values": {"refractive_index_at_long_wavelengths": 2.55, "electronic_permittivity": 6.52, "refractive_index_at_589_nm": 2.87, "refractive_index_at_589_nm_by_polarisation": {"across c": 2.9, "along c": 2.8}, "birefringence_at_long_wavelengths": 0.119, "birefringence_at_589_nm": 0.107, "abbe_number": null, "onset_of_direct_absorption_at_1_per_μm_eV": 2.4, "onset_above_band_gap_eV": 0.08, "onset_of_direct_absorption_at_10_per_μm_eV": 2.56, "direct_absorption_at_589_nm_per_μm": 0, "efficiency_of_an_ideal_solar_cell_0.5_μm_thick_by_direct_absorption_percent": 14.5}, "ground_state": {"method": "r²SCAN+U", "program": "dft", "energy_above_hull_meV_per_atom": 89, "magnetic_order": "antiferromagnetic"}, "notes_on_the_results": {"notes": ["Every transition is moved up by 0.96 eV, which makes the least direct gap 2.31 eV, as in HSE06. That is also its band gap.", "The transition across r²SCAN+U's least direct gap, at M, is forbidden or nearly so: its Kane energy 2|p|²/m is under 0.01 eV. The first transition at that point whose mean Kane energy is 1 eV or more lies 2.92 eV higher.", "The polarisations' onsets lie close together: their spread, from where one reaches 1 per μm to where all do, is 0.05 eV.", "Up to 9 eV, the mean ε₂, smoothed by 0.1 eV, has peaks of 4.3 at 2.9 eV, 7.2 at 4.3 eV, 6.5 at 5.5 eV and 6.6 at 7.7 eV.", "The mean index rises by 0.6378 from 656 to 486 nm, for an Abbe number of 2.9, which doesn't count, since the crystal absorbs at or near those wavelengths.", "Sunlight (AM1.5G) offers 8.8 mA/cm² above the band gap of 2.31 eV, of which a film 500 nm thick on a mirror, with no reflection at its front, absorbs 7.8. With only the radiative loss of a perfect absorber with that gap, a film's efficiency would be 14.5%.", "In a magnet one shift for all transitions is crude, and those within an ion's own shell, which colour many such crystals, are missing. With Pb and Pu, spin–orbit coupling could lower the edge by anything from almost nothing to about 1.2 eV, and no value from this spectrum is corrected for that. If p, d or f levels of Pb and Pu form a band edge, spin–orbit coupling mixes them, which can brighten a weak or forbidden transition, though not one that parity forbids. r²SCAN+U misplaces the f levels of Pu, so the transitions from or to them are unreliable.", "If this gap lies between the filled and the empty d levels of Co, HSE06 may overstate it, since in pyrite it sets such levels over 1 eV farther apart than GW does (Zhang and Jiang, 2021, Front. Chem. 9, 747972). The onsets would then be too high, and the index too low.", "The remaining notes are on the crystal's structure and ground state.", "The ground state's moments on plutonium are the spins alone, without the orbital moments that spin–orbit coupling brings. The real moments on plutonium, and their order, may be quite different, or they may vanish."]}, "run_times": {"this_property": ["HSE06 single point with band energies (18 atoms, 32 k-points, bands at 1 k-point, spin-polarised): 1.8 min on 16 vCPUs (AMD EPYC).", "PBEsol+U single point, 2 runs (18 atoms, 12 k-points, spin-polarised): 18 to 29 s each on 4 vCPUs (Intel Xeon).", "PBEsol+U search for the lowest filling of the orbitals (18 atoms, 12 k-points, spin-polarised, light settings): 2.4 min on 4 vCPUs (Intel Xeon).", "HSE06 single point (18 atoms, 32 k-points, spin-polarised): 66 s on 16 vCPUs (AMD EPYC).", "r²SCAN+U single point with independent-particle optics, 2 runs (18 atoms, 256 k-points, spin-polarised): 1.7 min (1 k-point for the optics, 58 empty bands) and 14 min (88 empty bands, k·p interpolation between the k-points) on 16 vCPUs (Intel Xeon).", "Together these used 5.2 vCPU-hours."]}}